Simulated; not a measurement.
{"formula": "Mg3Au4Zn4", "space_group": "Immm", "property": "electric field gradients and quadrupole couplings", "method": {"name": "r²SCAN", "program": "dft", "known_error": "These runs use's own PAW data, which differ from the ground state's."}, "notes": ["The gradients are for atoms at rest. Vzz is the tensor's principal value of largest size. A coupling is the size of eQVzz/h, for the isotope's tabulated quadrupole moment Q (Stone, IAEA, INDC(NDS)-0833, 2021). A site's number counts its element's sites in the structure's order.", "Spin–orbit coupling is left out, which can move the gradients at and beside Au. In our tests it moved some heavy elements' by next to nothing, and Bi's in Bi₂Se₃ by over half."], "caution": "Some of these results are doubtful; see the notes after them.", "structure": {"cell": {"a": 3.275, "b": 7.545, "c": 15.707}, "sites": [["Mg", "2a", 0, 0, 0], ["Mg", "4j", 0.5, 0, 0.3955], ["Au", "4h", 0, 0.2083, 0.5], ["Au", "4i", 0, 0, 0.2528], ["Zn", "8l", 0, 0.3097, 0.3409]], "relaxed_in": "r²SCAN", "starting_structure": "a calculated one from the Alexandria database"}, "values": {"sites": {"Mg1": {"Vzz_1e21_V_per_m2": 2.91, "asymmetry": 0.34, "isotope": "25Mg", "quadrupole_coupling_size_MHz": 14.0, "highest_NQR_line_MHz": 4.12}, "Mg2": {"Vzz_1e21_V_per_m2": 1.01, "asymmetry": 0.19, "isotope": "25Mg", "quadrupole_coupling_size_MHz": 4.85, "highest_NQR_line_MHz": 1.45}, "Au1": {"Vzz_1e21_V_per_m2": 13.9, "asymmetry": 0.63, "Vzz_axis": "along a", "isotope": "197Au", "quadrupole_coupling_size_MHz": 184, "highest_NQR_line_MHz": 97.7}, "Au2": {"Vzz_1e21_V_per_m2": -8.95, "asymmetry": 0.13, "Vzz_axis": "along c", "isotope": "197Au", "quadrupole_coupling_size_MHz": 118, "highest_NQR_line_MHz": 59.4}, "Zn": {"Vzz_1e21_V_per_m2": -5.39, "asymmetry": 0.4, "isotope": "67Zn", "quadrupole_coupling_size_MHz": 15.9, "highest_NQR_line_MHz": 4.63}}}, "ground_state": {"method": "r²SCAN", "program": "dft", "energy_above_hull_meV_per_atom": 62, "magnetic_order": "none"}, "notes_on_the_results": {"notes": ["At Au2, a coarser mesh of k-points changes the gradient by 11%.", "By Löwdin's projections in the DFT code, Au1's d orbitals hold 9.82 electrons, and dxy + dx²−y² − (dxz + dyz)/2 − dz² is −0.02, with z along the axis of Vzz; Au2's d orbitals hold 9.81 electrons, and dxy + dx²−y² − (dxz + dyz)/2 − dz² is +0.01, with z along the axis of Vzz. These counts move charge from anions to cations, so they compare only between sites with like neighbours, and to about 0.03 electron. A positive imbalance makes Vzz more positive, but uneven p orbitals, which aren't counted, often outweigh it.", "The gradient at Au1 and Au2 is less sure than the known error says. Those of linear gold(I) were 11 to 38% too small, and those of square-planar gold(III) up to 1.9 mm/s off, most of all where the measured one is near zero.", "At Mg1, Mg2 and Zn, a coarser mesh of k-points may change the gradient by up to a quarter, or by 0.04 × 10²¹ V/m² where it is small.", "The remaining notes are on the crystal's structure and ground state.", "The crystal's relaxation moved far from the starting structure."]}, "run_times": {"this_property": ["r²SCAN single point with electric field gradients (11 atoms, 960 k-points): 47 s on 4 vCPUs (Intel Xeon).", "r²SCAN single point with electric field gradients on a coarser k-mesh as a check (11 atoms, 512 k-points): 69 s on 4 vCPUs (Intel Xeon).", "r²SCAN single point (11 atoms, 540 k-points): 43 s on 16 vCPUs (Intel Xeon).", "Together these used 19 vCPU-minutes."]}}